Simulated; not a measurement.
{"material": "LaGa₀.₇₅Sc₀.₂₅O₃/LaAl₀.₂₅Sc₀.₇₅O₃ on LaGa₀.₇₅Sc₀.₂₅O₃(001)", "family": "junctions of perovskite oxides", "design": {"substrate": "LaGa0.75Sc0.25O3", "face": "001", "first": "LaGa0.75Sc0.25O3", "second": "LaAl0.25Sc0.75O3"}, "junction": "LaGa₀.₇₅Sc₀.₂₅O₃/LaAl₀.₂₅Sc₀.₇₅O₃ on LaGa₀.₇₅Sc₀.₂₅O₃(001)", "structure": "perovskite", "substrate": "LaGa₀.₇₅Sc₀.₂₅O₃", "face": "(001)", "method": {"program": "dft", "version": "0.2.0 for most permittivities and relaxations of superlattices", "settings": "PAW at 520 eV. Each layer is relaxed in r²SCAN as a strained bulk crystal. Its band edges are those of a dielectric-dependent hybrid, which is PBE0 with its share of exact exchange set once to the inverse of the layer's electronic permittivity in r²SCAN. r²SCAN adds the shifts from a finer k-mesh and from spin–orbit coupling. The potentials at the atoms of an r²SCAN superlattice line up the two layers, whose middles are held while the interfaces relax, and the barriers are the mean of its two interfaces'."}, "check_against_measurements": {"summary": "The barrier for holes was compared with five measured junctions (Schafranek et al., 2011; Treske et al., 2015; Baniecki et al., 2017; Kim et al., 2019; Hoffmann et al., 2026), which are too few for a verdict. Two of the five are photoemission values that their authors think 0.3 and 0.4 eV too small, and two more junctions were left out since laboratories disagree. Its mean error was 0.58 eV in a value, more than the measured values' mean size of 0.34 eV, and 0.43 eV in a change between two junctions, which beats predicting no change (0.73 eV) only through one of the five. Two barriers calculated as 1.1 eV were measured as 0.16 and 0.30 eV, and one calculated as −0.54 eV as 0.15 eV. HSE06, which hadn't been chosen beforehand, did better on the same five, with 0.37 eV in a value and 0.16 eV in a change. The barrier for electrons did worse than predicting no change, with a mean error of 1.2 eV on six junctions, whose values were derived from valence offsets and gaps, or from tunnelling fits that their authors call underestimates (Kim et al., 2017 and 2019; Cho et al., 2021). Alloys and the gaps are unchecked.", "properties": {"barrier for holes": {"bar": "missed, with too few cases, an error in a change of 0.43 eV, against a bar of 0.35 and 0.73 for predicting no change, and an error in a value of 0.58 eV, against a bar of 0.17", "least_change_taken_as_resolved": "0.75 eV"}}, "failed": {"barrier for electrons": "an error in a change of 0.83 eV, against a bar of 0.13 and 0.27 for predicting no change"}}, "warnings": "An alloy is one small ordered cell, the interfaces are undoped, and the atoms don't vibrate. Whether a layer could be grown, or would relax its strain, separate or take another structure, is untested. Each bulk layer keeps a centre of inversion, so a ferroelectric is calculated unpolarised. The superlattice's free planes can polarise. In five junctions with a titanate, barring their moves in the plane changed the r²SCAN line-up by up to 0.05 eV. Relaxed in the DFT code's r²SCAN, eleven alloys' lattice constants lay from 0.1% below to 0.8% above the interpolated ones, so an alloy's strains can be out by that much. Two B cations in equal amounts are in rock-salt order, whose gap may be far from a random alloy's. The layers share an AO plane at one interface and a BO₂ plane at the other, and the barriers are the mean of the two. Those planes leave no charge even where the cations' valences differ, so any electron gas is left out.", "definitions": "The barrier for electrons is the second layer's conduction edge less the first's, and that for holes is the first's valence edge less the second's. Of the four methods, the last is the result, and the only one that the check against measurements speaks of. The substrate only sets the lattice in the plane. Strain is positive under tension, against a lattice that in an alloy is interpolated linearly between calculated ones.", "barriers_from_the_first_layer_into_the_second_eV": {"r²SCAN": {"electrons": -0.328, "holes": -0.067}, "HSE06": {"electrons": -0.098, "holes": -0.088}, "dielectric-dependent hybrid": {"electrons": -0.093, "holes": -0.081}, "that hybrid with spin–orbit coupling": {"electrons": -0.091, "holes": -0.084}}, "calculated_alignment": "between straddling and staggered, as one barrier is under 0.1 eV", "layers": [{"material": "LaGa₀.₇₅Sc₀.₂₅O₃", "is_an_ordered_model_of_an_alloy": true, "strains_along_the_cell_vectors_in_the_plane_percent": [0.0, 0.0], "principal_strains_in_the_plane_percent": [0.0, 0.0], "strain_along_the_growth_percent": 0.07, "mean_bonds_A": {"Ga–O": 1.991, "Sc–O": 2.07}, "mean_B_O_B_angles_degrees": {"in the plane": 156.7, "across the plane": 155.6}, "electronic_permittivity_r2scan": 4.63, "share_of_exact_exchange": 0.216, "orbitals_of_the_edges_r2scan": {"valence": {"O 2p": 0.957, "Ga 3d": 0.007, "La 5p": 0.021, "La 5d": 0.009}, "conduction": {"O 2s": 0.011, "O 2p": 0.026, "Ga 4p": 0.007, "Sc 3d": 0.277, "La 5d": 0.171, "La 4f": 0.508}}, "gap_eV": {"r²SCAN": 4.964, "HSE06": 6.063, "dielectric-dependent hybrid": 6.467, "that hybrid with spin–orbit coupling": 6.467}, "structure_before_relaxing_A": {"symbols": ["O", "O", "O", "O", "O", "O", "O", "O", "O", "O", "O", "O", "Ga", "Ga", "Ga", "Sc", "La", "La", "La", "La"], "cell": [[5.565, 0.0, 0.0], [0.0, 5.565, 0.0], [0.0, 0.0, 7.87]], "positions": [[1.252125, 1.530375, -0.196752], [4.034625, 1.252125, 0.196752], [1.530375, 4.312875, -0.196752], [4.312875, 4.034625, 0.196752], [0.278247, 0.0, 1.9675], [2.504253, 2.7825, 1.9675], [1.252125, 1.530375, 4.131752], [4.034625, 1.252125, 3.738248], [1.530375, 4.312875, 4.131752], [4.312875, 4.034625, 3.738248], [-0.278247, 0.0, 5.9025], [3.060747, 2.7825, 5.9025], [0.0, 0.0, 0.0], [2.7825, 2.7825, 0.0], [0.0, 0.0, 3.935], [2.7825, 2.7825, 3.935], [2.7825, 0.0, 1.9675], [0.0, 2.7825, 1.9675], [2.7825, 0.0, 5.9025], [0.0, 2.7825, 5.9025]]}, "structure_after_relaxing_A": {"symbols": ["O", "O", "O", "O", "O", "O", "O", "O", "O", "O", "O", "O", "Ga", "Ga", "Ga", "Sc", "La", "La", "La", "La"], "cell": [[5.565, 0.0, 0.0], [0.0, 5.565, 0.0], [-0.015183, -0.00284, 7.875495]], "positions": [[1.232048, 1.529903, 7.554935], [4.036533, 1.244214, 0.319417], [1.513284, 4.317946, 7.556078], [4.317769, 4.032257, 0.32056], [0.429571, 0.082294, 1.942813], [2.374126, 2.84961, 1.904235], [1.129608, 1.570903, 4.2488], [3.998713, 1.142539, 3.62128], [1.551104, 4.419621, 4.254214], [4.420209, 3.991257, 3.626695], [5.120246, -0.085134, 5.932682], [3.175691, 2.71255, 5.97126], [0.0, -0.0, 0.0], [2.7825, 2.7825, 0.0], [-0.007591, -0.00142, 3.937747], [2.774909, 2.78108, 3.937747], [2.821283, -0.144652, 1.930739], [-0.03372, 2.616197, 1.938371], [2.728534, 0.141812, 5.944756], [0.018537, 2.945963, 5.937123]]}}, {"material": "LaAl₀.₂₅Sc₀.₇₅O₃", "is_an_ordered_model_of_an_alloy": true, "strains_along_the_cell_vectors_in_the_plane_percent": [-1.33, -1.33], "principal_strains_in_the_plane_percent": [-1.33, -1.33], "strain_along_the_growth_percent": 1.37, "mean_bonds_A": {"Al–O": 1.941, "Sc–O": 2.077}, "mean_B_O_B_angles_degrees": {"in the plane": 152.5, "across the plane": 154.2}, "electronic_permittivity_r2scan": 4.6, "share_of_exact_exchange": 0.217, "orbitals_of_the_edges_r2scan": {"valence": {"O 2p": 0.971, "La 5p": 0.009, "La 5d": 0.01, "La 4f": 0.005}, "conduction": {"O 2p": 0.038, "Sc 3d": 0.551, "La 5d": 0.154, "La 4f": 0.255}}, "gap_eV": {"r²SCAN": 4.569, "HSE06": 5.877, "dielectric-dependent hybrid": 6.293, "that hybrid with spin–orbit coupling": 6.293}, "structure_before_relaxing_A": {"symbols": ["O", "O", "O", "O", "O", "O", "O", "O", "O", "O", "O", "O", "Al", "Sc", "Sc", "Sc", "La", "La", "La", "La"], "cell": [[5.565, 0.0, 0.0], [0.0, 5.565, 0.0], [0.0, 0.0, 8.041331]], "positions": [[1.252125, 1.530375, -0.201012], [4.034625, 1.252125, 0.201012], [1.530375, 4.312875, -0.201012], [4.312875, 4.034625, 0.201012], [0.278279, 0.0, 2.010333], [2.504221, 2.7825, 2.010333], [1.252125, 1.530375, 4.221678], [4.034625, 1.252125, 3.819653], [1.530375, 4.312875, 4.221678], [4.312875, 4.034625, 3.819653], [-0.278279, 0.0, 6.030998], [3.060779, 2.7825, 6.030998], [0.0, 0.0, 0.0], [2.7825, 2.7825, 0.0], [0.0, 0.0, 4.020666], [2.7825, 2.7825, 4.020666], [2.7825, 0.0, 2.010333], [0.0, 2.7825, 2.010333], [2.7825, 0.0, 6.030998], [0.0, 2.7825, 6.030998]]}, "structure_after_relaxing_A": {"symbols": ["O", "O", "O", "O", "O", "O", "O", "O", "O", "O", "O", "O", "Al", "Sc", "Sc", "Sc", "La", "La", "La", "La"], "cell": [[5.565, 0.0, 0.0], [0.0, 5.565, 0.0], [0.028198, 0.018587, 8.086245]], "positions": [[1.202981, 1.506513, 7.755011], [4.093922, 1.181721, 0.33382], [1.499276, 4.401867, 7.752425], [4.390217, 4.077074, 0.331234], [0.455046, 0.098676, 1.927993], [2.333879, 2.893762, 2.009442], [1.103626, 1.700841, 4.41132], [3.889518, 1.096162, 3.660502], [1.70368, 4.487426, 4.425743], [4.489572, 3.882747, 3.674926], [5.138152, -0.080088, 6.158252], [3.259319, 2.689825, 6.076804], [-0.0, -0.0, -0.0], [2.7825, 2.7825, 0.0], [0.014099, 0.009294, 4.043123], [2.796599, 2.791794, 4.043123], [2.833525, -0.156042, 1.969646], [-0.031974, 2.607185, 1.966317], [2.759673, 0.17463, 6.1166], [0.060172, 2.976402, 6.119929]]}}], "superlattice": {"thicknesses_A": {"LaAl₀.₂₅Sc₀.₇₅O₃": 22.2, "LaGa₀.₇₅Sc₀.₂₅O₃": 25.6}, "atoms_held": [1, 3, 6, 8, 11, 14, 17, 20, 23, 26, 29, 31, 34, 36, 39, 42, 45, 48, 51, 53, 56, 59, 63, 66, 70, 73, 76, 79, 82, 85, 89, 92, 95, 98, 102, 105, 108, 111, 115, 118], "structure_before_relaxing_A": {"symbols": ["O", "O", "O", "O", "O", "O", "O", "O", "O", "O", "O", "O", "O", "O", "O", "O", "O", "O", "O", "O", "O", "O", "O", "O", "O", "O", "O", "O", "O", "O", "O", "O", "O", "Al", "Al", "Al", "Sc", "Sc", "Sc", "Sc", "Sc", "Sc", "Sc", "Sc", "La", "La", "La", "La", "La", "La", "La", "La", "La", "La", "La", "O", "O", "O", "O", "O", "O", "O", "O", "O", "O", "O", "O", "O", "O", "O", "O", "O", "O", "O", "O", "O", "O", "O", "O", "O", "O", "O", "O", "O", "O", "O", "O", "O", "O", "O", "O", "O", "O", "O", "Ga", "Ga", "Ga", "Ga", "Ga", "Ga", "Ga", "Ga", "Ga", "Ga", "Sc", "Sc", "Sc", "La", "La", "La", "La", "La", "La", "La", "La", "La", "La", "La", "La", "La"], "cell": [[5.565, 0.0, 0.0], [0.0, 5.565, 0.0], [0.0282, 0.041884, 47.832532]], "positions": [[1.202983, 1.52981, 47.501298], [1.202981, 1.506513, 7.755011], [1.231179, 1.5251, 15.841256], [4.12212, 1.200308, 8.420065], [4.150318, 1.218895, 16.50631], [1.499278, 4.425164, 47.498712], [1.499276, 4.401867, 7.752425], [1.527474, 4.420454, 15.83867], [4.418415, 4.095661, 8.417479], [4.446613, 4.114248, 16.503724], [0.455046, 0.098676, 1.927993], [0.483244, 0.117263, 10.014238], [0.511442, 0.13585, 18.100483], [2.333879, 2.893762, 2.009442], [2.362077, 2.912349, 10.095687], [2.390275, 2.930936, 18.181932], [1.103626, 1.700841, 4.41132], [1.131824, 1.719428, 12.497565], [1.160022, 1.738015, 20.58381], [3.889518, 1.096162, 3.660502], [3.917716, 1.114749, 11.746747], [3.945914, 1.133336, 19.832992], [1.70368, 4.487426, 4.425743], [1.731878, 4.506013, 12.511988], [1.760076, 4.5246, 20.598233], [4.489572, 3.882747, 3.674926], [4.51777, 3.901334, 11.761171], [4.545968, 3.919921, 19.847416], [5.138152, 5.484912, 6.158252], [5.16635, 5.503499, 14.244497], [3.259319, 2.689825, 6.076804], [3.287517, 2.708412, 14.163049], [3.315715, 2.726999, 22.249294], [0.0, -0.0, -0.0], [0.028198, 0.018587, 8.086245], [0.056396, 0.037174, 16.17249], [2.810698, 2.801087, 8.086245], [2.838896, 2.819674, 16.17249], [0.014099, 0.009294, 4.043123], [0.042297, 0.027881, 12.129368], [0.070495, 0.046468, 20.215613], [2.796599, 2.791794, 4.043123], [2.824797, 2.810381, 12.129368], [2.852995, 2.828968, 20.215613], [2.833525, 5.408958, 1.969646], [2.861723, 5.427545, 10.055891], [2.889921, 5.446132, 18.142136], [5.533026, 2.607185, 1.966317], [5.561224, 2.625772, 10.052562], [0.024422, 2.644359, 18.138807], [2.759673, 0.17463, 6.1166], [2.787871, 0.193217, 14.202845], [0.060172, 2.976402, 6.119929], [0.08837, 2.994989, 14.206174], [0.116568, 3.013576, 22.292419], [1.32098, 1.583147, 23.885488], [1.305797, 1.580307, 31.760983], [1.290614, 1.577467, 39.636478], [4.110282, 1.294618, 24.525465], [4.095099, 1.291778, 32.40096], [4.079916, 1.288938, 40.276455], [4.036533, 1.244214, 0.319417], [1.602216, 4.37119, 23.886631], [1.587033, 4.36835, 31.762126], [1.57185, 4.36551, 39.637621], [4.391518, 4.082661, 24.526608], [4.376335, 4.079821, 32.402103], [4.361152, 4.076981, 40.277598], [4.317769, 4.032257, 0.32056], [0.50332, 0.132698, 26.148861], [0.488137, 0.129858, 34.024356], [0.472954, 0.127018, 41.899851], [2.447875, 2.900014, 26.110283], [2.432692, 2.897174, 33.985778], [2.417509, 2.894334, 41.861273], [1.203357, 1.621307, 28.454848], [1.188174, 1.618467, 36.330343], [1.172991, 1.615627, 44.205838], [4.072462, 1.192943, 27.827328], [4.057279, 1.190103, 35.702823], [4.042096, 1.187263, 43.578318], [1.624853, 4.470025, 28.460262], [1.60967, 4.467185, 36.335757], [1.594487, 4.464345, 44.211252], [4.493958, 4.041661, 27.832743], [4.478775, 4.038821, 35.708238], [4.463592, 4.035981, 43.583733], [5.209178, 5.53311, 22.263235], [5.193995, 5.53027, 30.13873], [5.178812, 5.52743, 38.014225], [5.163629, 5.52459, 45.88972], [3.24944, 2.762954, 30.177308], [3.234257, 2.760114, 38.052803], [3.219074, 2.757274, 45.928298], [0.073749, 0.050404, 24.206048], [0.058566, 0.047564, 32.081543], [0.043383, 0.044724, 39.957038], [2.856249, 2.832904, 24.206048], [2.841066, 2.830064, 32.081543], [2.825883, 2.827224, 39.957038], [2.7825, 2.7825, 0.0], [0.066158, 0.048984, 28.143795], [0.050975, 0.046144, 36.01929], [0.035792, 0.043304, 43.894785], [2.848658, 2.831484, 28.143795], [2.833475, 2.828644, 36.01929], [2.818292, 2.825804, 43.894785], [2.895032, 5.470752, 26.136787], [2.879849, 5.467912, 34.012282], [2.864666, 5.465072, 41.887777], [0.040029, 2.666601, 26.144419], [0.024846, 2.663761, 34.019914], [5.574663, 2.660921, 41.895409], [2.817466, 0.195056, 22.275309], [2.802283, 0.192216, 30.150804], [2.7871, 0.189376, 38.026299], [2.771917, 0.186536, 45.901794], [0.092286, 2.996367, 30.143171], [0.077103, 2.993527, 38.018666], [0.06192, 2.990687, 45.894161]]}, "structure_after_relaxing_A": {"symbols": ["O", "O", "O", "O", "O", "O", "O", "O", "O", "O", "O", "O", "O", "O", "O", "O", "O", "O", "O", "O", "O", "O", "O", "O", "O", "O", "O", "O", "O", "O", "O", "O", "O", "Al", "Al", "Al", "Sc", "Sc", "Sc", "Sc", "Sc", "Sc", "Sc", "Sc", "La", "La", "La", "La", "La", "La", "La", "La", "La", "La", "La", "O", "O", "O", "O", "O", "O", "O", "O", "O", "O", "O", "O", "O", "O", "O", "O", "O", "O", "O", "O", "O", "O", "O", "O", "O", "O", "O", "O", "O", "O", "O", "O", "O", "O", "O", "O", "O", "O", "O", "Ga", "Ga", "Ga", "Ga", "Ga", "Ga", "Ga", "Ga", "Ga", "Ga", "Sc", "Sc", "Sc", "La", "La", "La", "La", "La", "La", "La", "La", "La", "La", "La", "La", "La"], "cell": [[5.565, 0.0, 0.0], [0.0, 5.565, 0.0], [0.0282, 0.041884, 47.832532]], "positions": [[1.307329, 1.497693, 47.559359], [1.202981, 1.506513, 7.755011], [1.232266, 1.525626, 15.83997], [4.12212, 1.200308, 8.420065], [4.151261, 1.221766, 16.504613], [1.470806, 4.33544, 47.568586], [1.499276, 4.401867, 7.752425], [1.526319, 4.41945, 15.839073], [4.418415, 4.095661, 8.417479], [4.444534, 4.117399, 16.502588], [0.407381, 0.088627, 1.912692], [0.483244, 0.117263, 10.014238], [0.507584, 0.134943, 18.090136], [2.387174, 2.864258, 1.939314], [2.362077, 2.912349, 10.095687], [2.396871, 2.930197, 18.18467], [1.087385, 1.721054, 4.366426], [1.131824, 1.719428, 12.497565], [1.153919, 1.748324, 20.562978], [3.860843, 1.076004, 3.66889], [3.917716, 1.114749, 11.746747], [3.943969, 1.135767, 19.843243], [1.712445, 4.500395, 4.373706], [1.731878, 4.506013, 12.511988], [1.777034, 4.541617, 20.563303], [4.506595, 3.866918, 3.675213], [4.51777, 3.901334, 11.761171], [4.553983, 3.911868, 19.853091], [5.1433, 5.486745, 6.147182], [5.16635, 5.503499, 14.244497], [3.246487, 2.69377, 6.05943], [3.287517, 2.708412, 14.163049], [3.281224, 2.745548, 22.286337], [0.006671, 0.00688, 0.025891], [0.028198, 0.018587, 8.086245], [0.055155, 0.038788, 16.167918], [2.810698, 2.801087, 8.086245], [2.839893, 2.82065, 16.172827], [0.002509, 0.01759, 4.026963], [0.042297, 0.027881, 12.129368], [0.078751, 0.045537, 20.186819], [2.801065, 2.794543, 4.010193], [2.824797, 2.810381, 12.129368], [2.852117, 2.834159, 20.223742], [2.815627, 5.441509, 1.930216], [2.861723, 5.427545, 10.055891], [2.889974, 5.448643, 18.143493], [5.540448, 2.653621, 1.930013], [5.561224, 2.625772, 10.052562], [0.027838, 2.649781, 18.135027], [2.756538, 0.173442, 6.096177], [2.787871, 0.193217, 14.202845], [0.057692, 2.974603, 6.104361], [0.08837, 2.994989, 14.206174], [0.11165, 2.998816, 22.281744], [1.322387, 1.581754, 23.889424], [1.305797, 1.580307, 31.760983], [1.284342, 1.583187, 39.649096], [4.115097, 1.300572, 24.534923], [4.095099, 1.291778, 32.40096], [4.072048, 1.278925, 40.293983], [4.11999, 1.275753, 0.318935], [1.606009, 4.370582, 23.887126], [1.587033, 4.36835, 31.762126], [1.579243, 4.370117, 39.649699], [4.386759, 4.083428, 24.537736], [4.376335, 4.079821, 32.402103], [4.368625, 4.066257, 40.294814], [4.296219, 4.118585, 0.324948], [0.503162, 0.12951, 26.151106], [0.488137, 0.129858, 34.024356], [0.468847, 0.125385, 41.925905], [2.445769, 2.899341, 26.111378], [2.432692, 2.897174, 33.985778], [2.423042, 2.892413, 41.889026], [1.203119, 1.619918, 28.455981], [1.188174, 1.618467, 36.330343], [1.162791, 1.618458, 44.23753], [4.072649, 1.192727, 27.829954], [4.057279, 1.190103, 35.702823], [4.031257, 1.168091, 43.632906], [1.623412, 4.468724, 28.462536], [1.60967, 4.467185, 36.335757], [1.601569, 4.4674, 44.24962], [4.492588, 4.041797, 27.836742], [4.478775, 4.038821, 35.708238], [4.474866, 4.022203, 43.638513], [5.209381, 5.522501, 22.273868], [5.193576, 5.53035, 30.14015], [5.178812, 5.52743, 38.014225], [5.190646, 5.539056, 45.97292], [3.249249, 2.761941, 30.178069], [3.234257, 2.760114, 38.052803], [3.199403, 2.774706, 45.972161], [0.069647, 0.047354, 24.212783], [0.058566, 0.047564, 32.081543], [0.043622, 0.041827, 39.972787], [2.860482, 2.835892, 24.202333], [2.841066, 2.830064, 32.081543], [2.826711, 2.82493, 39.97038], [2.781932, 2.783774, 0.036114], [0.065317, 0.048014, 28.146451], [0.050975, 0.046144, 36.01929], [0.036355, 0.037238, 43.952735], [2.847805, 2.831097, 28.143811], [2.833475, 2.828644, 36.01929], [2.815346, 2.818192, 43.932984], [2.893932, 5.470942, 26.139106], [2.879849, 5.467912, 34.012282], [2.863747, 5.458732, 41.915922], [0.040581, 2.665825, 26.150013], [0.024846, 2.663761, 34.019914], [5.57471, 2.652546, 41.924386], [2.818659, 0.21437, 22.281897], [2.802097, 0.19219, 30.150997], [2.7871, 0.189376, 38.026299], [2.785936, 0.156632, 45.955381], [0.091275, 2.995836, 30.143942], [0.077103, 2.993527, 38.018666], [0.059644, 2.966275, 45.944975]]}}, "run_times": ["r²SCAN relaxation of a strained layer in the DFT code, 4 runs (20 atoms): 50 to 93 s each on 16 vCPUs (AMD EPYC, Intel Xeon).", "r²SCAN bands and permittivity of a strained layer in the DFT code, 2 runs (20 atoms): 137 to 309 s each on 16 vCPUs (Intel Xeon).", "r²SCAN, HSE06, dielectric-dependent hybrid and spin–orbit levels of a strained layer in the DFT code, 2 runs (20 atoms): 153 to 232 s each on 16 vCPUs (AMD EPYC, Intel Xeon).", "r²SCAN relaxation of the superlattice (120 atoms): 416 s on 16 vCPUs (Intel Xeon)."]}